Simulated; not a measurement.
{"formula": "GdRuC2", "space_group": "Cmcm", "property": "Mössbauer parameters", "of": {"nucleus": "99Ru"}, "method": {"name": "r²SCAN", "program": "dft", "known_error": "In our tests its isomer shifts missed 11 measured ones by 0.06 mm/s on average, of a range of 1.9."}, "notes": ["The parameters are for atoms at rest. Velocities are for the γ ray of 89.4 keV. The coupling is eQVzz, for the excited level's tabulated quadrupole moment Q of +231 mb (Stone, IAEA, INDC(NDS)-0833, 2021).", "The hyperfine field rests on the calculated magnetic order, leaves out its orbital and dipolar parts, which can be as large, and isn't given as a value. In our tests on two oxides, with parallel spins, it was 0.9 and 2.9 times the measured one.", "The isomer shift is against Ru metal, from the density at the nucleus by a straight line that is fitted to the measured shifts of 11 sites. Four of those are complex ions, which we calculated in salts of our own choice. We haven't compared this nucleus's calculated couplings with measured ones.", "Spin–orbit coupling is left out, which can move the gradients at and beside Gd. In our tests it moved some heavy elements' by next to nothing, and Bi's in Bi₂Se₃ by over half.", "The gradients are those of the magnetic state, whose order, uneven filling of the orbitals or slight distortion can give a site a gradient or an asymmetry that the structure's symmetry forbids.", "Where the asymmetry is near 1, the signs and Vzz's axis say little.", "The remaining notes are on the crystal's structure and ground state.", "r²SCAN can choose the wrong magnetic order in a metal."], "caution": "The crystal's structure or ground state is in some doubt; see the notes after the results.", "values": {"sites": {"Ru": {"isomer_shift_mm_per_s": -0.17, "quadrupole_coupling_mm_per_s": 0.67, "Vzz_1e21_V_per_m2": 8.62, "asymmetry": 0.82, "Vzz_axis": "at 77° to its shortest bond (to C)", "contact_hyperfine_field_T": null}}}, "structure": {"cell": {"a": 4.363, "b": 9.297, "c": 5.2}, "sites": [["Gd", "4c", 0, 0.3175, 0.25], ["Ru", "4a", 0, 0, 0], ["C", "8g", 0.1569, 0.5853, 0.25]], "relaxed_in": "r²SCAN", "starting_structure": "a calculated one from the Materials Project"}, "ground_state": {"method": "r²SCAN", "program": "dft", "energy_above_hull_meV_per_atom": 32, "magnetic_order": "ferrimagnetic", "kind_of_order_is_decided_in_this_method": false}, "notes_on_the_results": {"notes": ["At Ru the calculation gives a contact hyperfine field of +0.5 T, counted as positive along the crystal's net spin moment.", "By Löwdin's projections, Ru's d orbitals hold 7.15 electrons, and dxy + dx²−y² − (dxz + dyz)/2 − dz² is −0.32, with z along the axis of Vzz. These counts move charge from anions to cations, so they compare only between sites with like neighbours, and to about 0.03 electron. A positive imbalance makes Vzz more positive, but uneven p orbitals, which aren't counted, often outweigh it.", "The remaining notes are on the crystal's structure and ground state.", "Learned potentials relaxed some other structures of this formula and put them higher, and DFT didn't calculate them, so one may still be lower.", "The magnetic order is undecided, since the lowest states are too close to rank with confidence."]}, "run_times": {"this_property": ["r²SCAN single point with electric field gradients, 2 runs (8 atoms, spin-polarised): 48 s (1,764 k-points) and 89 s (3,900 k-points) on 16 vCPUs (AMD EPYC).", "r²SCAN single point (8 atoms, 864 k-points, spin-polarised): 32 s on 16 vCPUs (AMD EPYC).", "Together these used 45 vCPU-minutes."]}}